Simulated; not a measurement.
{"formula": "KBrF6", "space_group": "R-3m", "property": "relaxed structure and formation energy", "method": {"name": "r²SCAN", "program": "dft", "known_error": "On oxides and halides in our tests, it missed measured formation enthalpies by 0.07 eV per atom and volumes by 1% on average. Its competing phases and elements may have used one too. Put on one zero, their energies agreed within 0.13 meV per atom in nine of ten, but about one magnetic run in fifty ended in another state."}, "notes": ["A learned potential took the relaxation's first steps, and DFT finished it. No distortion of lower symmetry was looked for, except any that an order of spins or orbitals brings, so the crystal may be unstable against one.", "The hull is built from a list of measured and predicted phases of these elements, in the same method. Most of those were relaxed by a learned potential and then loosely by DFT, which in a few left the potential's cell as it was.", "The formation energy is relative to bcc K, solid Br₂ and F₂ molecules.", "The gap of a halide in r²SCAN is typically 25 to 35% too narrow, by our tests."], "values": {"formation_energy_eV_per_atom": -1.562, "energy_above_hull_meV_per_atom": 0, "cohesive_energy_eV_per_atom": 2.49, "band_gap_eV": 4.09, "gap_is_direct": false, "least_direct_gap_eV": 4.12, "density_g_per_cm3": 3.2, "volume_Å3_per_atom": 15.1, "magnetic_order": "none", "dimensions_of_bonding": 3, "is_polar": false, "nearest_neighbours_Å": {"Br–F": 1.88, "K–F": 2.87}, "neighbours": {"K": "12 F (6 at 2.87 and 6 at 2.94 Å)", "Br": "6 F at 1.88 Å [BrF₆ octahedron]", "F": "1 Br at 1.88 Å and 2 K at 2.87 and 2.94 Å"}, "lowest_mixture_of_other_formulas": [{"formula": "KBr2F11", "space_group": "I4/mcm", "share_of_atoms": 0.875, "formation_energy_eV_per_atom": -1.31, "structure_is_from": "Alexandria"}, {"formula": "KF", "space_group": "Fm-3m", "share_of_atoms": 0.125, "formation_energy_eV_per_atom": -2.929, "structure_is_from": "the Materials Project"}], "energy_above_that_mixture_meV_per_atom": -50}, "structure": {"cell": {"a": 7.581, "c": 7.284}, "sites": [["K", "3a", 0, 0, 0], ["Br", "3b", 0, 0, 0.5], ["F", "18h", 0.1149, 0.8851, 0.6538]], "relaxed_in": "r²SCAN", "before_relaxation": {"source": "a calculated one from the Materials Cloud three-dimensional crystals database, as copied in the data set Massive Atomic Diversity", "space_group": "R-3m", "cell": {"a": 7.688, "c": 7.367}, "sites": [["K", "3a", 0, 0, 0], ["Br", "3b", 0, 0, 0.5], ["F", "18h", 0.1139, 0.8861, 0.6529]]}}, "notes_on_the_results": {"notes": ["Another structure of this formula, one built by analogy with a form of CsBrF₆, in space group R-3, lies 3 meV per atom below the crystal, which counts as a tie, and its volume is about 3% smaller.", "No moments survive from a start with parallel spins.", "The band gap is indirect, from a point near k = (0.02, 0, 0.85) to the zone-boundary point k = (0.5, 0.5, 0). The least direct gap lies at a point near k = (0, 0.08, 0.79). Here k is in the reciprocal axes of the conventional cell."]}, "run_times": {"relaxation_and_ground_state": ["r²SCAN single point, 2 runs (8 atoms): 6 s (320 k-points) and 7 s (100 k-points, spin-polarised) on 4 vCPUs (AMD EPYC).", "r²SCAN relaxation (8 atoms, 100 k-points, 6 steps): 9 s on 4 vCPUs (AMD EPYC).", "r²SCAN single point with band energies, 3 runs (8 atoms, 100 k-points): from 4 s (bands at 12 k-points) to 8 s (bands at 66 k-points) on 4 vCPUs (AMD EPYC), summing to 17 s.", "Together these used 2.6 vCPU-minutes."]}}